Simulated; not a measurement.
{"formula": "Cs2KLaBr6", "space_group": "P2_1/c", "property": "relaxed structure and formation energy", "method": {"name": "r²SCAN+rVV10", "program": "dft"}, "notes": ["A learned potential took the relaxation's first steps, and DFT finished it. No distortion of lower symmetry was looked for, except any that an order of spins or orbitals brings, so the crystal may be unstable against one.", "The hull is built from a list of measured and predicted phases of these elements, in the same method. Most of those were relaxed by a learned potential and then loosely by DFT, which in a few left the potential's cell as it was.", "A label such as Br1 counts that element's sites, in the structure's order.", "The formation energy is relative to bcc Cs, bcc K, double hcp La and solid Br₂.", "The gap of a halide in r²SCAN+rVV10 is typically 25 to 35% too narrow, by our tests."], "values": {"formation_energy_eV_per_atom": -2.145, "energy_above_hull_meV_per_atom": 27, "cohesive_energy_eV_per_atom": 3.7, "band_gap_eV": 4.69, "gap_is_direct": true, "least_direct_gap_eV": 4.69, "density_g_per_cm3": 3.76, "volume_Å3_per_atom": 40.77, "magnetic_order": "none", "dimensions_of_bonding": 3, "is_polar": false, "nearest_neighbours_Å": {"La–Br": 2.92, "K–Br": 3.15, "Cs–Br": 3.6}, "neighbours": {"Cs": "9 Br (8 at 3.60 to 4.00 and 1 at 4.49 Å) [1 more Br at 5.23 Å]", "K": "6 Br (2 at 3.15, 2 at 3.18 and 2 at 3.20 Å) [KBr₆ octahedron, angles 86 to 94°]", "La": "6 Br (2 at 2.92 and 4 at 2.94 Å) [LaBr₆ octahedron]", "Br1": "1 La at 2.94 Å, 1 K at 3.20 Å and 3 Cs (1 at 3.60, 1 at 3.90 and 1 at 3.98 Å)", "Br2": "1 La at 2.94 Å, 1 K at 3.18 Å and 3 Cs (1 at 3.65, 1 at 3.90 and 1 at 4.00 Å)", "Br3": "1 La at 2.92 Å, 1 K at 3.15 Å and 3 Cs (2 at 3.63 and 1 at 4.49 Å)"}, "lowest_mixture_of_other_formulas": [{"formula": "Cs2LaBr5", "space_group": "Pnma", "share_of_atoms": 0.8, "formation_energy_eV_per_atom": -2.219, "structure_is_from": "the Materials Project"}, {"formula": "KBr", "space_group": "Fm-3m", "share_of_atoms": 0.2, "formation_energy_eV_per_atom": -1.979, "structure_is_from": "the Materials Project"}], "energy_above_that_mixture_meV_per_atom": 27}, "structure": {"cell": {"a": 7.954, "b": 8.659, "c": 14.183, "beta": 123.42}, "sites": [["Cs", "4e", 0.2227, 0.0766, 0.7516], ["K", "2a", 0, 0, 0], ["La", "2d", 0.5, 0, 0.5], ["Br", "4e", 0.1531, 0.1803, 0.4589], ["Br", "4e", 0.2807, 0.7083, 0.4571], ["Br", "4e", 0.3433, 0.0177, 0.2592]], "relaxed_in": "r²SCAN+rVV10", "before_relaxation": {"source": "a calculated one from the Alexandria database", "space_group": "P2_1/c", "cell": {"a": 8.392, "b": 8.764, "c": 14.568, "beta": 124.52}, "sites": [["Cs", "4e", 0.2265, 0.063, 0.7476], ["K", "2a", 0, 0, 0], ["La", "2d", 0.5, 0, 0.5], ["Br", "4e", 0.1741, 0.1908, 0.4563], ["Br", "4e", 0.2617, 0.7229, 0.4486], ["Br", "4e", 0.3571, 0.029, 0.2635]]}}, "notes_on_the_results": {"notes": ["Another structure of this formula, one built by analogy with a form of Cs₂KPrBr₆, in space group Fm-3m, lies 33 meV per atom above the crystal.", "No moments survive from a start with parallel spins.", "The band gap is direct, at a point near k = (0, 0.38, 0). The conduction bands are as low at Γ, to within 0.01 eV. Here k is in the reciprocal axes of the conventional cell."], "on_the_method": {"known_error": "On compounds with a large volume per atom in our tests, it missed measured formation enthalpies by 0.06 eV per atom and volumes by 1.7% on average. Its competing phases and elements may have used any of our builds. Put on one zero, their energies agreed within 0.13 meV per atom in nine of ten, but about one magnetic run in fifty ended in another state."}}, "run_times": {"relaxation_and_ground_state": ["The learned potential PET-MAD, first guess at the structure, which DFT may not use (20 atoms): 14 s on 4 vCPUs (AMD EPYC).", "r²SCAN+rVV10 single point (20 atoms, 12 k-points, spin-polarised): 15 s on 16 vCPUs (Intel Xeon).", "r²SCAN+rVV10 relaxation, 2 runs (20 atoms): 11 s (60 k-points, 2 steps) and 14 s (12 k-points, 6 steps) on 16 vCPUs (AMD EPYC).", "r²SCAN+rVV10 single point with band energies, 3 runs (20 atoms, 12 k-points): from 10 s (bands at 10 k-points) to 21 s (bands at 52 k-points) on 16 vCPUs, summing to 50 s.", "Together these used 25 vCPU-minutes."]}}